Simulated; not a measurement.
{"formula": "TaNiRuZn", "space_group": "F-43m", "property": "magnetic ground state among collinear orders", "method": {"name": "r²SCAN", "program": "dft", "known_error": "On metals of V to Ni other than oxides and halides in our tests, it told rightly whether a magnet has a net moment or is an antiferromagnet in 82 of 96, made strong magnets' net moments 14% too large on average, and gave moments to 13 of 22 that have no magnetic order. Its competing phases and elements may have used any of our builds. Put on one zero, their energies agreed within 0.13 meV per atom in nine of ten, but about one magnetic run in fifty ended in another state."}, "notes": ["The moments are spins alone, and a site's is that within a sphere whose radius is about 0.4 of its atom's shortest bond.", "The values with spin–orbit coupling rest on a further run, with no atom moved and the spins started along c. All the others leave it out.", "Moments that are too large can reverse the polarisation's sign, as they do in iron.", "In our tests r²SCAN made most magnetic metals' net moments too large, a few by over half. A weak moment can be several times too large, and even a large one may not be real."], "caution": "Some of these results are doubtful; see the notes after them.", "values": {"magnetic_order": "ferromagnetic", "kind_of_order_is_decided_in_this_method": false, "net_moment_μB_per_formula_unit": 0.43, "magnetisation_T": 0.09, "site_moments_μB": {"Ta": 0.03, "Ni": 0.27, "Ru": 0.12}, "spin_polarisation_at_fermi_level_percent": -9, "with_spin_orbit": {"net_spin_moment_μB_per_formula_unit": 0.05}, "without_it_on_the_same_k_points": {"net_spin_moment_μB_per_formula_unit": 0.2}, "list_of_orders": [{"order": "no moments", "energy_meV_per_magnetic_atom": -0.1}, {"order": "parallel spins", "energy_meV_per_magnetic_atom": 0}]}, "structure": {"cell": {"a": 6.048}, "sites": [["Ta", "4a", 0, 0, 0], ["Ni", "4c", 0.25, 0.25, 0.25], ["Ru", "4d", 0.75, 0.75, 0.75], ["Zn", "4b", 0.5, 0.5, 0.5]], "relaxed_in": "r²SCAN", "starting_structure": "a calculated one from the Open Quantum Materials Database"}, "ground_state": {"method": "r²SCAN", "program": "dft", "energy_above_hull_meV_per_atom": 83}, "notes_on_the_results": {"notes": ["By their coarse meshes of k-points, the list's energies can be several meV off.", "The polarisation is averaged over about 0.1 eV, and is negative since it favours the minority spin.", "The magnetic order is undecided, since the lowest states are too close to rank with confidence. One of them has no moments, and the values are for another. DFT often gives a metal weak moments that the real one lacks, so this one's may not be real.", "This is the lowest state found from four collinear starts. The list's distances and energies, per Ni, are from rougher runs with fewer k-points, on the structure relaxed from parallel spins. With the two compared states relaxed and with the full k-points, the best other state lies 1.2 meV per Ni higher.", "Its states at the Fermi level have no value with spin–orbit coupling, since the ground state and the further runs with it and without it don't all have the same net moment, which may or may not be the coupling's doing."]}}